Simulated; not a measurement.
{"formula": "SmCo(SeO3)2Cl", "space_group": "P-1", "property": "relaxed structure and formation energy", "method": {"name": "r²SCAN+U (U = 2.3 eV on Co)", "program": "our DFT code", "known_error": "On oxides and halides with a U in our tests, it missed measured formation enthalpies by 0.03 eV per atom and volumes by 1% on average. Its competing phases and elements may have used any of our builds. Put on one zero, their energies agreed within 0.13 meV per atom in nine of ten, but about one magnetic run in fifty ended in another state."}, "notes": ["A learned potential took the relaxation's first steps, and DFT finished it. No distortion of lower symmetry was looked for, except any that an order of spins or orbitals brings, so the crystal may be unstable against one.", "The hull is built from a list of measured and predicted phases of these elements, in the same method. Most of those were relaxed by a learned potential and then loosely by DFT, which in a few left the potential's cell as it was.", "The energies of the metals with a U, and of O₂, F₂ and Cl₂, each have a shift that is fitted to measured formation enthalpies.", "A label such as Sm1 counts that element's sites, in the structure's order.", "Our list of phases has no other structure of this formula, so none was compared.", "Sm is calculated as trivalent, with its 4f electrons held in the core, so their moment and levels are left out. Its PAW file is pslibrary's, regenerated with an added f projector that was set by agreement with VASP.", "Holding 4f in the core leaves false steps in formation energy from one lanthanide to the next. In our tests against measurement, and relative to La₂O₃, the sesquioxides in plain r²SCAN are bound too weakly by 0.4 eV for each Pr, 0.25 for Nd and 0.1 for Sm, and too strongly by up to 0.1 for Tb to Er and 0.2 for Tm. Gd's and Lu's, with 4f in the valence, are 0.15 and 0.2 too weak on that scale. The steps are smaller in alloys. The energy above the hull mostly cancels these steps. A frozen 4f shell overstates the lanthanides' contraction. In our r²SCAN tests against measured cells, insulators' volumes were typically 2% too large with Pr or Nd and 1 to 2% too small with Dy to Tm, against 0.5% too large with Y, La or Lu. Sm's empty 4f level may really lie below the conduction band, and narrow the gap.", "In our tests on oxides, the gap in r²SCAN with a U missed measured ones by 0.5 eV on average, and was about as often too wide as too narrow.", "r²SCAN+U can choose the wrong magnetic order, or give one to a crystal that really has none."], "caution": "Some of these results are doubtful; see the notes after them.", "values": {"formation_energy_eV_per_atom": -1.758, "energy_above_hull_meV_per_atom": 0, "band_gap_eV": 3.51, "gap_is_direct": false, "least_direct_gap_eV": 3.59, "density_g_per_cm3": 4.87, "volume_Å3_per_atom": 15.45, "magnetic_order_without_4f_moments": "ferrimagnetic", "kind_of_order_is_decided_in_this_method": true, "net_moment_without_4f_moments_μB_per_formula_unit": 0.0, "dimensions_of_bonding": 3, "is_polar": false, "nearest_neighbours_Å": {"Se–O": 1.68, "Co–O": 2.03, "Sm–O": 2.34, "Co–Cl": 2.47}, "neighbours": {"Sm1": "8 O at 2.38 to 2.57 Å and 1 Cl at 2.95 Å", "Sm2": "7 O at 2.34 to 2.54 Å and 1 Cl at 2.85 Å [1 more O at 3.30 Å]", "Co1": "4 O (1 at 2.03, 1 at 2.09 and 2 at 2.11 Å) and 2 Cl at 2.53 and 2.56 Å [CoO₄Cl₂ octahedron, angles 79 to 103°]", "Co2": "4 O at 2.06 to 2.19 Å and 2 Cl at 2.47 and 2.52 Å [CoO₄Cl₂ octahedron, angles 70 to 118°]", "Se1, Se2, Se3 and Se4": "3 O at 1.68 to 1.73 Å [SeO₃ trigonal pyramid]", "Cl1 and Cl2": "2 Co at 2.47 to 2.56 Å (92 to 93° apart) and 1 Sm at 2.85 to 2.95 Å", "O1, O3, O5, O11 and O12": "1 Se at 1.70 to 1.73 Å and 2 Sm at 2.34 to 2.57 Å", "O2": "1 Se at 1.71 Å and 2 Co at 2.09 and 2.14 Å", "O4, O7, O8, O9 and O10": "1 Se at 1.70 to 1.73 Å, 1 Co at 2.06 to 2.19 Å (Se–O–Co 97 to 129°) and 1 Sm at 2.44 to 2.54 Å", "O6": "1 Se at 1.68 Å and 1 Co at 2.03 Å (Se–O–Co 124°)"}, "shortest_distances_of_other_pairs_Å": {"Sm–Se": 3.26, "Co–Co": 3.57, "Sm–Co": 3.87}, "lowest_mixture_of_other_formulas": [{"formula": "Co4(SeO3)3Cl2", "space_group": "Pnma", "share_of_atoms": 0.409, "formation_energy_eV_per_atom": -1.117, "structure_is_from": "the Materials Project"}, {"formula": "Sm2(SeO3)3", "space_group": "P-1", "share_of_atoms": 0.318, "formation_energy_eV_per_atom": -2.12, "structure_is_from": "the Materials Project"}, {"formula": "Sm(SeO3)Cl", "space_group": "Pnma", "share_of_atoms": 0.273, "formation_energy_eV_per_atom": -2.27, "structure_is_from": "the Materials Project"}], "energy_above_that_mixture_meV_per_atom": -7}, "measured": ["Measured at an unlisted temperature: a = 7.123 Å, b = 8.895 Å, c = 11.959 Å, α = 97.29°, β = 105.61° and γ = 107.92° (Zeitschrift für anorganische und allgemeine Chemie 629, 556, 2003; COD 1536566). The relaxed volume is 0.5% larger. In the measured cell, the relaxed fractional coordinates put every atom within 0.06 Å of its measured place.", "Measured: volume 15.36 Å³/atom (diffraction)."], "structure": {"cell": {"a": 7.15, "b": 8.906, "c": 11.967, "alpha": 97.44, "beta": 105.58, "gamma": 107.89}, "sites": [["Sm", "2i", 0.1675, 0.3812, 0.4343], ["Sm", "2i", 0.1822, 0.9026, 0.9363], ["Co", "2i", 0.0787, 0.6146, 0.1557], ["Co", "2i", 0.0964, 0.1016, 0.654], ["Se", "2i", 0.2456, 0.0152, 0.2513], ["Se", "2i", 0.2679, 0.6037, 0.7413], ["Se", "2i", 0.463, 0.7336, 0.4101], ["Se", "2i", 0.4814, 0.2556, 0.9241], ["Cl", "2i", 0.1342, 0.3751, 0.0508], ["Cl", "2i", 0.1613, 0.8888, 0.5331], ["O", "2i", 0.0974, 0.4952, 0.6029], ["O", "2i", 0.1044, 0.8284, 0.2638], ["O", "2i", 0.1132, 0.0153, 0.109], ["O", "2i", 0.1317, 0.1145, 0.3271], ["O", "2i", 0.1244, 0.7252, 0.7579], ["O", "2i", 0.2111, 0.4855, 0.8346], ["O", "2i", 0.2697, 0.5709, 0.3061], ["O", "2i", 0.2806, 0.099, 0.8185], ["O", "2i", 0.31, 0.7759, 0.1053], ["O", "2i", 0.3148, 0.2827, 0.613], ["O", "2i", 0.4717, 0.6421, 0.527], ["O", "2i", 0.4866, 0.1527, 0.0362]], "relaxed_in": "r²SCAN+U (U = 2.3 eV on Co)", "before_relaxation": {"source": "a measured one from the Crystallography Open Database", "space_group": "P-1", "cell": {"a": 7.123, "b": 8.895, "c": 11.959, "alpha": 97.29, "beta": 105.61, "gamma": 107.92}, "sites": [["Sm", "2i", 0.1662, 0.3805, 0.4335], ["Sm", "2i", 0.1804, 0.9014, 0.9336], ["Co", "2i", 0.0787, 0.6145, 0.1558], ["Co", "2i", 0.0957, 0.1022, 0.654], ["Se", "2i", 0.2462, 0.0167, 0.2497], ["Se", "2i", 0.2709, 0.6011, 0.7411], ["Se", "2i", 0.4624, 0.7343, 0.41], ["Se", "2i", 0.4812, 0.258, 0.924], ["Cl", "2i", 0.1384, 0.3744, 0.0525], ["Cl", "2i", 0.1642, 0.8909, 0.5342], ["O", "2i", 0.1015, 0.4959, 0.6039], ["O", "2i", 0.1056, 0.8319, 0.2646], ["O", "2i", 0.1173, 0.014, 0.1078], ["O", "2i", 0.1314, 0.1169, 0.3229], ["O", "2i", 0.132, 0.7265, 0.7586], ["O", "2i", 0.2097, 0.4807, 0.8326], ["O", "2i", 0.2704, 0.5722, 0.3066], ["O", "2i", 0.2822, 0.1026, 0.818], ["O", "2i", 0.3097, 0.7719, 0.1055], ["O", "2i", 0.3152, 0.2829, 0.6133], ["O", "2i", 0.4731, 0.6455, 0.5274], ["O", "2i", 0.488, 0.1551, 0.0356]]}}, "notes_on_the_results": {"notes": ["Through its 1 Cl and 8 O, Sm1 shares edges with 2 Sm, 2 Co and 3 Se, and corners with 1 Sm, 1 Co and 2 Se. Through its 1 Cl and 7 O, Sm2 shares edges with 2 Sm, 1 Co and 2 Se, and corners with 1 Sm, 2 Co and 3 Se. Through its 2 Cl and 4 O, Co1 shares edges with 1 Sm and 1 Co, and corners with 2 Sm, 1 Co (Co–O–Co 134°) and 4 Se. Through its 2 Cl and 4 O, Co2 shares edges with 2 Sm, 1 Co and 1 Se, and corners with 1 Sm, 1 Co (Co–O–Co 134°) and 2 Se. Through its 3 O, Se1 shares an edge with 1 Co, and corners with 3 Sm and 1 Co. Through its 3 O, Se2 shares an edge with 1 Sm, and corners with 2 Sm and 1 Co. Through their 3 O, Se3 and Se4 each share edges with 2 Sm, and corners with 2 Co.", "The formation energy is relative to rhombohedral Sm, Co's fitted energy, trigonal Se, Cl₂'s fitted energy and O₂'s fitted energy.", "The relaxed crystal is itself among the listed phases, one from the Materials Project, and the Materials Project or the COD lists a sample in its space group.", "Its opposed Co moments are equal, as in an antiferromagnet, and it counts as ferrimagnetic only because no symmetry relates their sites.", "Occupations of the d shells' natural orbitals, out of 1 for each spin, with U = 2.3 eV on Co: Co1, majority 1.00 × 3, 0.99 × 2 and minority 0.99 × 2, 0.12, 0.10, 0.04; Co2, majority 1.00 × 3, 0.99 × 2 and minority 1.00, 0.99, 0.11, 0.10, 0.04.", "The electrons with a U may settle in several states, and this is the lowest that a search found in this cell.", "The band gap runs from the top of the valence bands at a point near k = (−0.17, 0.27, 0.4) in the spin of the negative moments to the bottom of the conduction bands at Γ in the other. The least direct gap within one spin lies at the zone-boundary point k = (0.5, −0.5, 0). Here k is in the reciprocal axes of the conventional cell."]}, "run_times": {"relaxation_and_ground_state": ["The learned potential PET-OMat, first guess at the structure, which DFT may not use (44 atoms): 15 s on 4 vCPUs (Intel Xeon).", "Our DFT code, r²SCAN+U single point, 49 runs: from 11 s (44 atoms, 18 k-points, light settings) to 2.2 min (88 atoms, 36 k-points, spin-polarised) on 16 vCPUs (AMD EPYC), summing to 40 min.", "Our DFT code, r²SCAN+U search for the lowest filling of the orbitals, 2 runs (44 atoms, 6 k-points, spin-polarised, light settings): 40 s to 4.0 min each on 16 vCPUs (AMD EPYC).", "Our DFT code, r²SCAN+U relaxation (44 atoms, 18 k-points, spin-polarised, 7 steps): 65 s on 16 vCPUs (AMD EPYC).", "Our DFT code, r²SCAN+U single point with band energies, 2 runs (44 atoms, 72 k-points, spin-polarised): 1.9 min (bands at 59 k-points) and 3.3 min (bands at 97 k-points) on 16 vCPUs (AMD EPYC).", "Together these used 14 vCPU-hours."]}}